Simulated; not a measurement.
{"series": "Ions by the loss of PH3 from In(PH3)X3, in the gas", "what_changes": "the ligand X", "about": "These values are gathered from the members' own records, and the series may have further members that aren't given here. A pair of members is compared in the methods that have both. The methods disagree on it if two put it in opposite orders, each by more than any stated margin, and it's otherwise too close to tell if one is within that margin. Signs are counted likewise. A percentage is null where the mean size is within the margin. Agreement between methods doesn't show that they're right.", "quantities": [{"quantity": "the threshold at 0 K of dissociative ionisation, in eV", "methods_and_checks": ["A threshold is the least energy that an electron has to bring for the parts at rest, with no barrier or resonance calculated, and a negative one means that the step gives out energy. Single points in PySCF, in a triple-zeta basis with diffuse functions (quadruple zeta for CCSD(T)), on ωB97X-D3(BJ) structures, with a shared spin–orbit shift and, unless the value is vertical, zero-point energy. A member may never have been made. Each ion has the lowest form that any start reached. Other isomers weren't searched for, and may lie lower. The check that follows covers only the members that are marked as within it. On 16 measured thresholds of dissociative ionisation (of halomethanes, three hydrides and three carbonyls), ωB97M-V is off by a mean of 0.25 eV (2.1%), which passes the limit of 3% that was set beforehand, as do its trends."], "members": [{"member": "e⁻ + InH3(PH3) → InH3⁺ (as loosely held pieces) + PH3 + 2 e⁻ (X = H)", "note": "InH3⁺ has 1 stretched or broken In–H bond (2.45 Å). Without the long bond, its pieces are InH2 (Hirshfeld charge +0.85) and H (Hirshfeld charge +0.15). So this value isn't comparable with an intact ion's.", "ωB97M-V": 10.01, "PBE0-D3(BJ)": 9.9, "r²SCAN-D4": 9.94, "B2GP-PLYP-D3(BJ)": 9.93, "CCSD(T)": 10.0}, {"member": "e⁻ + InMe3(PH3) → InMe3⁺ + PH3 + 2 e⁻ (X = Me)", "ωB97M-V": 8.34, "PBE0-D3(BJ)": 8.23, "r²SCAN-D4": 8.1, "B2GP-PLYP-D3(BJ)": 8.31, "CCSD(T)": 8.39}, {"member": "e⁻ + InCl3(PH3) → InCl3⁺ + PH3 + 2 e⁻ (X = Cl)", "ωB97M-V": 11.68, "PBE0-D3(BJ)": 11.56, "r²SCAN-D4": 11.49, "B2GP-PLYP-D3(BJ)": 11.78, "CCSD(T)": 11.8}], "agreement": {"margin": 0.05, "all methods": {"on_each_member's_sign": {"agree": 3, "disagree": 0}, "on_each_pair's_order": {"agree": 3, "disagree": 0}}, "PBE0-D3(BJ) against ωB97M-V": {"on_each_member's_sign": {"agree": 3, "disagree": 0}, "on_each_pair's_order": {"agree": 3, "disagree": 0}, "mean_difference": -0.113, "mean_absolute_difference_as_percent_of_the_mean_size": 1.1, "mean_absolute_difference_in_changes_between_members_as_percent_of_their_mean_size": 0.3}, "r²SCAN-D4 against ωB97M-V": {"on_each_member's_sign": {"agree": 3, "disagree": 0}, "on_each_pair's_order": {"agree": 3, "disagree": 0}, "mean_difference": -0.167, "mean_absolute_difference_as_percent_of_the_mean_size": 1.7, "mean_absolute_difference_in_changes_between_members_as_percent_of_their_mean_size": 5.1}, "B2GP-PLYP-D3(BJ) against ωB97M-V": {"on_each_member's_sign": {"agree": 3, "disagree": 0}, "on_each_pair's_order": {"agree": 3, "disagree": 0}, "mean_difference": -0.00333, "mean_absolute_difference_as_percent_of_the_mean_size": 0.7, "mean_absolute_difference_in_changes_between_members_as_percent_of_their_mean_size": 5.4}, "CCSD(T) against ωB97M-V": {"on_each_member's_sign": {"agree": 3, "disagree": 0}, "on_each_pair's_order": {"agree": 3, "disagree": 0}, "mean_difference": 0.0533, "mean_absolute_difference_as_percent_of_the_mean_size": 0.6, "mean_absolute_difference_in_changes_between_members_as_percent_of_their_mean_size": 3.9}}}, {"quantity": "the threshold at 0 K of dissociative attachment, with the electron on what remains, in eV", "methods_and_checks": ["A threshold is the least energy that an electron has to bring for the parts at rest, with no barrier or resonance calculated, and a negative one means that the step gives out energy. Single points in PySCF, in a triple-zeta basis with diffuse functions (quadruple zeta for CCSD(T)), on ωB97X-D3(BJ) structures, with a shared spin–orbit shift and, unless the value is vertical, zero-point energy. A member may never have been made. Each ion has the lowest form that any start reached. Other isomers weren't searched for, and may lie lower. Thresholds of attachment aren't checked against measurements."], "members": [{"member": "e⁻ + InH3(PH3) → InH3⁻ + PH3 (X = H)", "ωB97M-V": -0.15, "PBE0-D3(BJ)": -0.15, "r²SCAN-D4": -0.23, "B2GP-PLYP-D3(BJ)": -0.03, "CCSD(T)": -0.17}, {"member": "e⁻ + InMe3(PH3) → InMe3⁻ + PH3 (X = Me)", "ωB97M-V": 0.07, "PBE0-D3(BJ)": 0.09, "r²SCAN-D4": -0.02, "B2GP-PLYP-D3(BJ)": 0.16, "CCSD(T)": 0.02}, {"member": "e⁻ + InCl3(PH3) → InCl3⁻ + PH3 (X = Cl)", "ωB97M-V": -1.75, "PBE0-D3(BJ)": -1.71, "r²SCAN-D4": -1.82, "B2GP-PLYP-D3(BJ)": -1.64, "CCSD(T)": -1.72}], "agreement": {"margin": 0.05, "all methods": {"on_each_member's_sign": {"agree": 1, "disagree": 0, "too_close_to_tell": 2}, "on_each_pair's_order": {"agree": 3, "disagree": 0}}, "PBE0-D3(BJ) against ωB97M-V": {"on_each_member's_sign": {"agree": 3, "disagree": 0}, "on_each_pair's_order": {"agree": 3, "disagree": 0}, "mean_difference": 0.02, "mean_absolute_difference_as_percent_of_the_mean_size": 3.0, "mean_absolute_difference_in_changes_between_members_as_percent_of_their_mean_size": 2.2}, "r²SCAN-D4 against ωB97M-V": {"on_each_member's_sign": {"agree": 2, "disagree": 0, "too_close_to_tell": 1}, "on_each_pair's_order": {"agree": 3, "disagree": 0}, "mean_difference": -0.08, "mean_absolute_difference_as_percent_of_the_mean_size": 12.2, "mean_absolute_difference_in_changes_between_members_as_percent_of_their_mean_size": 1.1}, "B2GP-PLYP-D3(BJ) against ωB97M-V": {"on_each_member's_sign": {"agree": 2, "disagree": 0, "too_close_to_tell": 1}, "on_each_pair's_order": {"agree": 3, "disagree": 0}, "mean_difference": 0.107, "mean_absolute_difference_as_percent_of_the_mean_size": 16.2, "mean_absolute_difference_in_changes_between_members_as_percent_of_their_mean_size": 1.6}, "CCSD(T) against ωB97M-V": {"on_each_member's_sign": {"agree": 2, "disagree": 0, "too_close_to_tell": 1}, "on_each_pair's_order": {"agree": 3, "disagree": 0}, "mean_difference": -0.0133, "mean_absolute_difference_as_percent_of_the_mean_size": 5.1, "mean_absolute_difference_in_changes_between_members_as_percent_of_their_mean_size": 4.4}}}]}